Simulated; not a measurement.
{"formula": "Sr4Cu2Au5", "space_group": "P2/m", "property": "Mössbauer parameters", "of": {"nucleus": "197Au"}, "method": {"name": "r²SCAN", "program": "dft", "known_error": "Those of linear gold(I) were 11 to 38% too small, and those of square-planar gold(III) up to 1.9 mm/s off, most of all where the measured one is near zero."}, "notes": ["Spin–orbit coupling is left out, which can move the gradients at and beside Au. In our tests it moved some heavy elements' by next to nothing, and Bi's in Bi₂Se₃ by over half.", "Where the asymmetry is near 1, the signs and Vzz's axis say little.", "The line was fitted to shifts from −1.47 to +2.45 mm/s, so one outside that range may be further off."], "values": {"sites": {"Au1": {"isomer_shift_mm_per_s": null, "quadrupole_splitting_mm_per_s": -3.16, "Vzz_1e21_V_per_m2": -27.7, "asymmetry": 0.69, "Vzz_axis": "at 26° to its shortest bond (to Au)"}, "Au2": {"isomer_shift_mm_per_s": null, "quadrupole_splitting_mm_per_s": 2.21, "Vzz_1e21_V_per_m2": 20.3, "asymmetry": 0.39, "Vzz_axis": "along b"}, "Au3": {"isomer_shift_mm_per_s": null, "quadrupole_splitting_mm_per_s": 2.88, "Vzz_1e21_V_per_m2": 24.1, "asymmetry": 0.9, "Vzz_axis": "along b"}}}, "structure": {"cell": {"a": 7.497, "b": 4.24, "c": 8.699, "beta": 91.73}, "sites": [["Sr", "2m", 0.2361, 0, 0.3737], ["Sr", "2m", 0.2746, 0, 0.8671], ["Cu", "2n", 0.4347, 0.5, 0.6223], ["Au", "1b", 0, 0.5, 0], ["Au", "2n", 0.0948, 0.5, 0.6415], ["Au", "2n", 0.3738, 0.5, 0.1289]], "relaxed_in": "r²SCAN", "starting_structure": "a calculated one from the Alexandria database"}, "ground_state": {"method": "r²SCAN", "program": "dft", "energy_above_hull_meV_per_atom": 74, "magnetic_order": "none"}, "notes_on_the_results": {"notes": ["The parameters are for atoms at rest. Velocities are for the γ ray of 77.3 keV. The splitting has the sign of eQVzz, for the ground level's tabulated quadrupole moment Q of +547 mb (Stone, IAEA, INDC(NDS)-0833, 2021). A site's number counts its element's sites in the structure's order.", "At Au1 the isomer shift comes out as +5.06 mm/s.", "At Au2 the isomer shift comes out as +6.49 mm/s.", "At Au3 the isomer shift comes out as +6.28 mm/s.", "By Löwdin's projections in the DFT code, Au1's d orbitals hold 9.74 electrons, and dxy + dx²−y² − (dxz + dyz)/2 − dz² is 0.00, with z along the axis of Vzz; Au2's d orbitals hold 9.72 electrons, and dxy + dx²−y² − (dxz + dyz)/2 − dz² is 0.00, with z along the axis of Vzz; Au3's d orbitals hold 9.72 electrons, and dxy + dx²−y² − (dxz + dyz)/2 − dz² is 0.00, with z along the axis of Vzz. These counts move charge from anions to cations, so they compare only between sites with like neighbours, and to about 0.03 electron. A positive imbalance makes Vzz more positive, but uneven p orbitals, which aren't counted, often outweigh it.", "The isomer shift is against a source in Pt, from the density at the nucleus by a straight line that is fitted to the measured shifts of 12 sites. It misses those by nearly a fifth of their range, so the shift isn't given as a value."]}, "run_times": {"this_property": ["r²SCAN single point with electric field gradients (11 atoms, 672 k-points): 50 s on 16 vCPUs (Intel Xeon).", "r²SCAN single point with electric field gradients on a coarser k-mesh as a check (11 atoms, 320 k-points): 98 s on 4 vCPUs (Intel Xeon).", "r²SCAN single point (11 atoms, 320 k-points): 20 s on 16 vCPUs (AMD EPYC).", "Together these used 25 vCPU-minutes."]}}